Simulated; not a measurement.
{"formula": "Sr2Os3B5", "space_group": "C2", "property": "optical response and colour of a metal", "method": {"name": "r²SCAN", "program": "dft", "known_error": "In our tests on 21 metals, its reflectance near 633 nm missed the measured one by 4 percentage points in the median, but by 19 to 28 in copper, TiN and AuAl₂, and in an earlier test by 38 in VN."}, "notes": ["The spectrum is that of independent particles, without local fields or spin–orbit coupling. The free electrons' damping isn't calculated, but taken as 0.1 eV. The transitions between bands are smeared by 0.1 eV, and their lifetimes, which would smooth peaks and dips, are left out.", "A reflectance is a flat surface's at normal incidence, and the colour is that of its mirror reflection in daylight. They and ε are means over polarisations. The film is free-standing and has that mean ε, and the sunlight is AM1.5G. The sphere is far smaller than the wavelength, and a value for a range is a mean over photon energy. The dip is the lowest clear local minimum from 390 to 750 nm, and its place is only rough.", "The lowest plasmon is taken as the first energy at which ε₁ rises through zero with an ε₂ under 2, or under 5 if that zero is sharp. The strongest peak of energy loss can lie far higher. Over 8 eV ε₁ often grazes zero, so the plasmon can be many eV wide, and another zero could have counted. Its energy hasn't been tested against measurement."], "values": {"unscreened_plasma_energy_of_free_electrons_eV": 2.64, "least_unscreened_plasma_energy_over_polarisations_eV": 1.99, "polarisation_of_plasmon_and_onset": "in the direction in which the crystal conducts best", "lowest_plasmon_eV": 17.0, "interband_onset_eV": null, "reflectance_percent": {"450 nm": 38, "550 nm": 38, "633 nm": 39, "650 nm": 39}, "permittivity_at_633_nm": {"ε1": 8.6, "ε2": 12}, "dip_in_reflectance": {"wavelength_nm": 720, "reflectance_percent": 36}, "interband_ε2": {"0.5 eV": 20, "0.75 eV": 19, "1 eV": 15, "1.25 eV": 13, "1.5 eV": 11, "2 eV": 11, "3 eV": 12, "5 eV": 9.8}, "colour_CIELAB": {"L*": 68, "a*": -1, "b*": 0, "C*": 1}, "sunlight_absorbed_by_an_opaque_piece_percent": 59, "daylight_through_a_10_nm_film_percent": 36, "width_of_hyperbolic_range_eV": 0.0, "absorption_of_a_small_sphere_in_water_um2_per_um3": {"400 to 700 nm": 11, "700 to 1350 nm": 6.7}, "mean_interband_ε2_from_800_to_2500_nm": 15}, "structure": {"cell": {"a": 10.841, "b": 4.087, "c": 7.984, "beta": 124.19}, "sites": [["Sr", "4c", 0.1636, 0, 0.7694], ["Os", "2a", 0, 0.7771, 0], ["Os", "4c", 0.1349, 0.5102, 0.4069], ["B", "2b", 0, 0.5017, 0.5], ["B", "4c", 0.0339, 0.2721, 0.1228], ["B", "4c", 0.1467, 0.9916, 0.3143]], "relaxed_in": "r²SCAN", "starting_structure": "a calculated one, made by putting other elements into a structure from the Materials Project or the Crystallography Open Database and relaxing it with the learned potential PET-OMat"}, "ground_state": {"method": "r²SCAN", "program": "dft", "energy_above_hull_meV_per_atom": 0, "magnetic_order": "none"}, "notes_on_the_results": {"notes": ["The free electrons' plasma energy is 2.64 eV (3.0 along b, 2.8 at 11° from a and 2.0 at 45° from c). The plasmon is given for light polarised in the direction in which the crystal conducts best. That polarisation's ε₁ first rises through zero at 1.09 eV, but with an ε₂ of 16 that is too damped to count as a plasmon. The lowest zero that is sharp, or has little loss, is the plasmon at 17.00 eV.", "Up to 8 eV, the mean ε₂ of the transitions between bands has a local peak of 13 at 3.6 eV. For light polarised in the direction in which the crystal conducts best, the ε₂ of the transitions between bands is already over 1 at 0.3 eV, the lowest energy that is looked at, so no onset is given. A clear window, in which it stays under 1 just above the plasmon, is looked for only where the plasmon lies under 5 eV.", "At 633 nm, depending on the polarisation, the reflectance runs from 35 to 44%, a contrast of 9 points.", "Between 0.5 and 5 eV, a small sphere of it in water absorbs with its most prominent peak at 1.56 eV, where its cross-section for each volume is 8.6 μm² per μm³ and ε is 4.0 + 9.5i for the polarisation that absorbs most. By 5 eV that cross-section has risen further, to 45. The sphere's plasmon needs ε₁ near −3.5 and a small ε₂.", "From 4.86 eV to 7.70 eV, ε₁ is negative for one polarisation and positive for another, and that is the widest of several such stretches. But to count as hyperbolic it has to be larger in size than ε₂ in both, and no such range is 0.05 eV wide. Within that stretch it comes nearest at 5.16 eV, where ε is −1.5 + 9.3i along c and 1.6 + 9.4i perpendicular to the bc plane."]}, "run_times": {"this_property": ["r²SCAN single point with independent-particle optics (10 atoms, 450 k-points, 113 bands, k·p interpolation between the k-points): 55 s on 16 vCPUs (Intel Xeon)."]}}